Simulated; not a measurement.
{"formula": "Ba2Mn(PO4)2", "space_group": "P2_1/c", "property": "phonon spectrum", "method": {"name": "harmonic phonons by finite displacements in r²SCAN+U", "program": "The DFT code for the forces and phonopy 4.13 for the interpolation, with our own scripts for the force constants and sums", "known_error": "In our tests of r²SCAN on magnetic insulators, mostly with a U, the highest optical frequency at Γ, without any longitudinal shift, was typically 1% from the measured one and at worst 35% (17 crystals), and the entropy, which lacks the spins' part, up to 22% too low (4)."}, "notes": ["The force constants are from frozen waves at 8 distinct wavevectors, on a superlattice that is at least 10 Å across.", "The LO–TO splitting is from Born charges and ε∞ found by perturbation theory with PBEsol+U, on the crystal as relaxed in PBEsol+U, with a U of 3.9 eV on Mn, so the longitudinal modes and the highest frequency are less sure than the rest.", "The sums over the modes are given whether or not the crystal survives to each temperature, and leave out anharmonicity, thermal expansion and the spins' part.", "An instability between the calculated wavevectors could be missed, as could a weak one to a uniform strain.", "The Debye temperature is that of a Debye spectrum with the same mean frequency, and can lie far from the usual one, which rests on the sound waves.", "The dispersion's lines are in the reciprocal axes of the conventional cell, and run from Γ up to the wave that doubles the primitive cell. A point with * is interpolated, which is least sure for the lowest branches, and can make a real mode imaginary. At ζ = 0 the longitudinal modes have their shift for that direction. Only the lowest and the highest modes are listed, and … stands for the rest.", "Wavevectors q are in the reciprocal axes of the conventional cell.", "The remaining notes are on the crystal's structure and ground state.", "In our tests on oxides of divalent Mn or Ni, the gap in r²SCAN with a U was mostly too narrow, by up to 1.8 eV.", "r²SCAN+U can choose the wrong magnetic order, or give one to a crystal that really has none."], "structure": {"cell": {"a": 5.32, "b": 9.019, "c": 17.102, "beta": 107.84}, "sites": [["Ba", "4e", 0.0336, 0.1571, 0.2705], ["Ba", "4e", 0.1841, 0.7027, 0.9793], ["Mn", "4e", 0.4036, 0.017, 0.1364], ["P", "4e", 0.1828, 0.0951, 0.9219], ["P", "4e", 0.426, 0.1051, 0.6627], ["O", "4e", 0.1011, 0.6505, 0.6228], ["O", "4e", 0.216, 0.5604, 0.3878], ["O", "4e", 0.2281, 0.0964, 0.0142], ["O", "4e", 0.2611, 0.0339, 0.5811], ["O", "4e", 0.2797, 0.6145, 0.833], ["O", "4e", 0.313, 0.2384, 0.1692], ["O", "4e", 0.3819, 0.197, 0.8987], ["O", "4e", 0.4009, 0.0102, 0.7356]], "relaxed_in": "r²SCAN+U (U = 1.7 eV on Mn)", "starting_structure": "a measured one from the Crystallography Open Database"}, "values": {"has_imaginary_modes": false, "highest_frequency_cm-1": 1159, "optical_frequencies_at_gamma_cm-1": [33, 45, 51, 51, 52, 55, 60, 61, 63, 70, 70, 71, 72, 77, 79, 82, 84, 86, 89, 92, 92, 95, 96, 98, 104, 108, 110, 113, 118, 120, 125, 128, 128, 134, 135, 138, 138, 142, 145, 147, 153, 153, 155, 159, 162, 166, 168, 172, 172, 174, 176, 184, 184, 185, 189, 194, 197, 203, 204, 207, 208, 209, 212, 213, 220, 223, 225, 228, 232, 234, 235, 247, 247, 250, 251, 256, 257, 258, 260, 273, 278, 406, 406, 408, 409, 412, 414, 417, 418, 419, 420, 423, 428, 432, 436, 451, 456, 542, 544, 548, 549, 555, 555, 556, 559, 560, 563, 563, 564, 564, 565, 570, 570, 578, 580, 580, 582, 583, 591, 599, 599, 931, 931, 933, 933, 938, 938, 942, 942, 968, 968, 987, 992, 995, 999, 1001, 1004, 1004, 1006, 1006, 1006, 1008, 1015, 1016, 1025, 1041, 1046, 1046, 1058, 1093, 1099, 1124, 1158], "frequencies_at_zone_boundary_cm-1": {"q = (0, 0, 1/2)": [28, 28, 31, 31, 42, 42, 51, 51, 57, 57, 63, 63, 68, 68, 71, 71, 76, 76, 80, 80, 88, 88, 90, 90, 97, 97, 103, 103, 107, 107, 120, 120, 123, 123, 129, 129, 134, 134, 136, 136, 146, 146, 155, 155, 155, 155, 160, 160, 167, 167, 170, 170, 177, 177, 183, 183, 188, 188, 201, 201, 203, 203, 208, 208, 210, 210, 216, 216, 224, 224, 229, 229, 236, 236, 250, 250, 253, 253, 258, 258, 260, 260, 296, 296, 406, 406, 410, 410, 411, 411, 418, 418, 421, 421, 426, 426, 434, 434, 454, 454, 543, 543, 549, 549, 555, 555, 559, 559, 563, 563, 564, 564, 565, 565, 570, 570, 580, 580, 582, 582, 591, 591, 599, 599, 931, 931, 933, 933, 939, 939, 942, 942, 968, 968, 991, 991, 997, 997, 1003, 1003, 1006, 1006, 1008, 1008, 1011, 1011, 1031, 1031, 1047, 1047, 1060, 1060, 1096, 1096, 1158, 1158], "q = (0, 1/2, 0)": [32, 32, 45, 45, 48, 48, 58, 58, 60, 60, 61, 61, 70, 70, 72, 72, 77, 77, 78, 78, 84, 84, 89, 89, 94, 94, 103, 103, 111, 111, 116, 116, 124, 124, 127, 127, 133, 133, 136, 136, 142, 142, 152, 152, 157, 157, 162, 162, 169, 169, 174, 174, 179, 179, 185, 185, 186, 186, 193, 193, 202, 202, 207, 207, 210, 210, 216, 216, 228, 228, 237, 237, 242, 242, 249, 249, 254, 254, 261, 261, 265, 265, 267, 267, 407, 407, 408, 408, 415, 415, 419, 419, 420, 420, 425, 425, 435, 435, 453, 453, 543, 543, 552, 552, 553, 553, 556, 556, 561, 561, 562, 562, 569, 569, 578, 578, 580, 580, 581, 581, 585, 585, 598, 598, 932, 932, 932, 932, 938, 938, 942, 942, 980, 980, 987, 987, 1001, 1001, 1002, 1002, 1006, 1006, 1008, 1008, 1010, 1010, 1027, 1027, 1055, 1055, 1064, 1064, 1094, 1094, 1137, 1137], "q = (1/2, 0, 0)": [35, 35, 43, 46, 47, 51, 53, 66, 68, 68, 72, 73, 74, 77, 82, 84, 86, 88, 92, 93, 93, 93, 94, 95, 97, 97, 101, 102, 105, 107, 109, 114, 117, 122, 125, 127, 134, 135, 138, 145, 146, 147, 150, 157, 158, 160, 161, 163, 165, 168, 172, 174, 176, 180, 182, 184, 185, 185, 186, 192, 199, 203, 206, 207, 208, 214, 216, 218, 225, 230, 230, 231, 234, 240, 240, 243, 252, 254, 254, 263, 273, 277, 279, 282, 407, 408, 412, 413, 414, 416, 417, 420, 423, 427, 431, 434, 444, 446, 446, 446, 548, 549, 550, 551, 554, 556, 556, 557, 560, 561, 565, 566, 566, 567, 568, 570, 570, 573, 578, 580, 584, 589, 591, 592, 932, 933, 936, 936, 937, 938, 938, 938, 970, 970, 992, 992, 1002, 1007, 1007, 1008, 1012, 1013, 1013, 1015, 1019, 1028, 1031, 1034, 1050, 1052, 1057, 1068, 1092, 1099, 1115, 1117], "q = (0, 1/2, 1/2)": [35, 35, 48, 48, 48, 48, 52, 52, 53, 53, 66, 66, 68, 68, 71, 71, 77, 77, 80, 80, 83, 83, 92, 92, 98, 98, 108, 108, 109, 109, 115, 115, 121, 121, 126, 126, 130, 130, 140, 140, 145, 145, 148, 148, 157, 157, 160, 160, 172, 172, 173, 173, 181, 181, 184, 184, 190, 190, 191, 191, 198, 198, 206, 206, 211, 211, 220, 220, 230, 230, 234, 234, 236, 236, 250, 250, 256, 256, 256, 256, 266, 266, 273, 273, 407, 407, 408, 408, 416, 416, 417, 417, 423, 423, 424, 424, 435, 435, 453, 453, 543, 543, 552, 552, 553, 553, 556, 556, 561, 561, 561, 561, 568, 568, 579, 579, 579, 579, 581, 581, 586, 586, 598, 598, 932, 932, 932, 932, 938, 938, 942, 942, 983, 983, 984, 984, 1001, 1001, 1002, 1002, 1006, 1006, 1007, 1007, 1012, 1012, 1027, 1027, 1055, 1055, 1062, 1062, 1096, 1096, 1138, 1138], "q = (1/2, 0, 1/2)": [38, 38, 39, 39, 50, 50, 58, 58, 70, 70, 75, 75, 77, 77, 82, 82, 84, 84, 89, 89, 94, 94, 97, 97, 99, 99, 102, 102, 106, 106, 112, 112, 119, 119, 128, 128, 133, 133, 141, 141, 148, 148, 155, 155, 158, 158, 160, 160, 166, 166, 173, 173, 179, 179, 182, 182, 185, 185, 189, 189, 201, 201, 205, 205, 213, 213, 216, 216, 228, 228, 230, 230, 237, 237, 245, 245, 252, 252, 258, 258, 275, 275, 281, 281, 407, 407, 413, 413, 415, 415, 418, 418, 425, 425, 433, 433, 445, 445, 447, 447, 549, 549, 550, 550, 555, 555, 557, 557, 560, 560, 565, 565, 568, 568, 568, 568, 571, 571, 579, 579, 587, 587, 592, 592, 932, 932, 936, 936, 937, 937, 938, 938, 970, 970, 992, 992, 1004, 1004, 1007, 1007, 1013, 1013, 1015, 1015, 1024, 1024, 1031, 1031, 1054, 1054, 1060, 1060, 1096, 1096, 1116, 1116], "q = (1/2, 1/2, 0)": [39, 39, 47, 47, 56, 56, 60, 60, 65, 65, 68, 68, 72, 72, 78, 78, 78, 78, 86, 86, 90, 90, 97, 97, 100, 100, 104, 104, 105, 105, 113, 113, 121, 121, 128, 128, 135, 135, 145, 145, 145, 145, 151, 151, 158, 158, 160, 160, 168, 168, 173, 173, 181, 181, 186, 186, 189, 189, 193, 193, 202, 202, 204, 204, 210, 210, 217, 217, 228, 228, 232, 232, 235, 235, 245, 245, 251, 251, 253, 253, 276, 276, 280, 280, 408, 408, 414, 414, 417, 417, 418, 418, 425, 425, 432, 432, 444, 444, 449, 449, 549, 549, 551, 551, 555, 555, 556, 556, 561, 561, 563, 563, 567, 567, 568, 568, 571, 571, 580, 580, 586, 586, 592, 592, 933, 933, 934, 934, 937, 937, 938, 938, 979, 979, 983, 983, 1002, 1002, 1003, 1003, 1011, 1011, 1014, 1014, 1027, 1027, 1037, 1037, 1049, 1049, 1066, 1066, 1094, 1094, 1115, 1115], "q = (1/2, 1/2, 1/2)": [41, 41, 44, 44, 55, 55, 60, 60, 63, 63, 69, 69, 76, 76, 77, 77, 83, 83, 84, 84, 91, 91, 92, 92, 103, 103, 105, 105, 107, 107, 112, 112, 119, 119, 130, 130, 133, 133, 141, 141, 146, 146, 147, 147, 158, 158, 161, 161, 169, 169, 176, 176, 183, 183, 186, 186, 188, 188, 193, 193, 200, 200, 206, 206, 208, 208, 217, 217, 229, 229, 233, 233, 236, 236, 240, 240, 252, 252, 254, 254, 276, 276, 280, 280, 408, 408, 414, 414, 416, 416, 420, 420, 424, 424, 431, 431, 446, 446, 448, 448, 550, 550, 550, 550, 556, 556, 557, 557, 561, 561, 562, 562, 565, 565, 569, 569, 572, 572, 580, 580, 586, 586, 592, 592, 934, 934, 934, 934, 938, 938, 938, 938, 980, 980, 981, 981, 1002, 1002, 1002, 1002, 1012, 1012, 1013, 1013, 1028, 1028, 1040, 1040, 1046, 1046, 1065, 1065, 1095, 1095, 1116, 1116]}, "dispersion_cm-1": {"(ζ, 0, 0)": {"ζ = 0": [0, 0, 0, 33, 45, 51, 52, 52, 55, 61, 63, 68, 71, 71, 72, 76, 77, "…", 1074, 1093, 1099, 1125, 1158], "ζ = 1/4*": [30, 37, 39, 47, 50, 52, 54, 57, 62, 62, 65, 69, 69, 73, 75, "…", 1072, 1092, 1096, 1120, 1137], "ζ = 1/2": [35, 35, 43, 46, 47, 51, 53, 66, 68, 68, 72, 73, 74, 77, 82, 84, "…", 1068, 1092, 1099, 1115, 1117]}, "(0, ζ, 0)": {"ζ = 0": [0, 0, 0, 35, 45, 51, 51, 52, 55, 60, 61, 67, 71, 71, 71, 72, 77, 79, "…", 1065, 1093, 1099, 1124, 1158], "ζ = 1/4*": [19, 26, 33, 44, 45, 52, 54, 55, 57, 57, 60, 63, 66, 67, 71, "…", 1065, 1093, 1097, 1128, 1151], "ζ = 1/2": [32, 32, 45, 45, 48, 48, 58, 58, 60, 60, 61, 61, 70, 70, 72, 72, 77, 77, 78, 78, 84, 84, 89, 89, 94, 94, 103, 103, 111, 111, "…", 1027, 1027, 1055, 1055, 1064, 1064, 1094, 1094, 1137, 1137]}, "(0, 0, ζ)": {"ζ = 0": [0, 0, 0, 33, 45, 51, 51, 52, 55, 60, 61, 63, 71, 71, 71, 72, 77, 79, "…", 1062, 1093, 1099, 1156, 1158], "ζ = 1/4*": [14, 16, 27, 36, 41, 43, 49, 53, 56, 60, 63, 63, 68, 70, 72, "…", 1061, 1094, 1098, 1157, 1159], "ζ = 1/2": [28, 28, 31, 31, 42, 42, 51, 51, 57, 57, 63, 63, 68, 68, 71, 71, 77, 77, 80, 80, 88, 88, 90, 90, 97, 97, 103, 103, 107, 107, "…", 1031, 1031, 1047, 1047, 1060, 1060, 1096, 1096, 1158, 1158]}}, "density_of_states": {"bin_width_cm-1": 100, "percent_of_modes": [16, 23, 15, 0, 10, 15, 0, 0, 0, 8, 11, 1]}, "mean_frequency_cm-1": 418, "mean_frequency_by_element_cm-1": {"Ba": 95, "Mn": 191, "P": 634, "O": 473}, "debye_temperature_of_the_mean_frequency_K": 802, "widest_gap_cm-1": 332, "branch_groups": [{"branches": 84, "range_cm-1": [0, 305], "kinetic_energy_percent": {"O": 48, "Ba": 28, "Mn": 14}}, {"branches": 16, "range_cm-1": [406, 456], "kinetic_energy_percent": {"O": 98}}, {"branches": 24, "range_cm-1": [542, 599], "kinetic_energy_percent": {"O": 77, "P": 22}}, {"branches": 8, "range_cm-1": [931, 942], "kinetic_energy_percent": {"O": 98}}, {"branches": 20, "range_cm-1": [968, 1074], "kinetic_energy_percent": {"O": 57, "P": 43}}, {"branches": 2, "range_cm-1": [1092, 1099], "kinetic_energy_percent": {"O": 58, "P": 41}}, {"branches": 2, "range_cm-1": [1115, 1159], "kinetic_energy_percent": {"O": 58, "P": 41}}], "zero_point_energy_meV_per_atom": 77.8, "vibrational_free_energy_meV_per_atom": {"50 K": 77, "100 K": 75, "200 K": 62, "298 K": 43, "600 K": -50, "1000 K": -227}, "vibrational_entropy_J_per_K_mol_atoms": {"50 K": 2.6, "100 K": 7.5, "200 K": 15.8, "298 K": 22.2, "600 K": 36.3, "1000 K": 48.0}, "isochoric_heat_capacity_J_per_K_mol_atoms": {"50 K": 4.7, "100 K": 9.4, "200 K": 14.6, "298 K": 17.7, "600 K": 22.1, "1000 K": 23.8}, "isochoric_specific_heat_at_298_K_J_per_g_K": 0.442, "mean_on_site_force_constant_N_per_m": {"Ba": 94, "Mn": 142, "P": 996, "O": 310}, "rms_displacement_along_one_axis_at_298_K_Å": {"Ba": 0.106, "Mn": 0.098, "P": 0.089, "O": 0.128}, "rms_displacement_along_one_axis_at_0_K_Å": {"Ba": 0.04, "Mn": 0.046, "P": 0.043, "O": 0.065}, "rms_displacement_by_axis_at_298_K_Å": {"Ba": {"a": 0.117, "b": 0.107, "c": 0.095}, "Mn": {"a": 0.091, "b": 0.11, "c": 0.092}, "P": {"a": 0.092, "b": 0.094, "c": 0.085}, "O": {"a": 0.131, "b": 0.131, "c": 0.126}}}, "ground_state": {"method": "r²SCAN+U", "program": "dft", "energy_above_hull_meV_per_atom": 0, "magnetic_order": "antiferromagnetic"}, "notes_on_the_results": {"notes": ["The optical frequencies at Γ are without the shift of the longitudinal modes, which takes none above the highest.", "The zone's boundary is listed only where a wave doubles the cell. The softest mode there has 55% of its kinetic energy on Ba, 24% on O and 11% on P, and moves the atoms mostly along a.", "The forces are those of its calculated antiferromagnetic order at 0 K."]}, "run_times": {"this_property": ["r²SCAN+U single point, 352 runs (spin-polarised): from 50 s (104 atoms, 16 k-points) to 24 min (208 atoms, 8 k-points) on 16 vCPUs, summing to 35 h.", "PBEsol+U single point, 2 runs (104 atoms, spin-polarised): 30 s (9 k-points) and 1.9 min (36 k-points) on 16 vCPUs (AMD EPYC).", "PBEsol+U relaxation (104 atoms, 9 k-points, spin-polarised, 5 steps): 62 s on 16 vCPUs (AMD EPYC).", "PBEsol+U single point with band energies, 2 runs (104 atoms, 36 k-points, spin-polarised): 3.9 min (bands at 20 k-points) and 6.7 min (bands at 42 k-points) on 16 vCPUs (AMD EPYC).", "PBEsol+U DFPT permittivity and Born charges with their ground state (104 atoms, 9 k-points, further k-points of its own for the field's response, spin-polarised): 12 min on 16 vCPUs (Intel Xeon).", "phonopy, phonon spectrum and thermal properties from given force constants (52 atoms): 18 s on 4 vCPUs (AMD EPYC).", "phonopy, phonon density of states from given force constants (52 atoms): 6 s on 4 vCPUs (AMD EPYC).", "phonopy, phonon dispersion from given force constants (52 atoms): 4 s on 4 vCPUs (AMD EPYC).", "Together these used 565 vCPU-hours."]}}